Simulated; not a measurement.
{"material": "amorphous SiO₂/largely crystalline HfO₂ with an oxide layer of 75% Pm and 25% Sn", "family": "dipole layers between amorphous silica and largely crystalline hafnia", "design": {"dopant": "Sn", "codopant": "Pm", "share": 75}, "added_cations_1e14_per_cm2": {"Pm": 5.44, "Sn": 1.81}, "method": "Learned potentials made this structure. NEP89 quenched the two films, and PET-MAD relaxed them, and then, with every mass set to 25 u, melted the middle of the stack at 5000 K, held it at 3200 K for 4.5 ps, cooled it to 1400 K in 9 ps and then to 100 K, and relaxed it. r²SCAN in our DFT code at 500 eV (PAW, Γ point, dipole correction) then relaxed it for up to 12 steps, towards 0.12 eV/Å. Atoms tagged 0 stayed where the potentials put them, and those tagged 2 moved as one body. The undoped stacks' and crystalline oxides' values were calculated beforehand in our DFT code, with the same PAW files. A threshold shift is the vacuum step of a blank, which is the same stack with a layer of HfO₂, less this stack's. The learned potential is poor for open 4f shells, so it melted La in place of Pm, and only the DFT relaxation tells the two apart. There Pm is trivalent, with its 4f electrons held in the core, so their levels are left out of the gap.", "check_against_measurements": "This method missed its check: for six elements, differences between mean shifts were 0.32 V off, where 0.25 was allowed and predicting no change gives 0.44. That supports a large change's direction, and not its size. The other quantities are unchecked. No measured shift was compared for Pm. No measured shift was compared for Sn.", "limits": "There is no silicon channel, gate metal or fixed charge, and the layer was put at the interface by hand. The potentials have no explicit long-range electrostatics. PET-MAD's energies favour large dipoles more than r²SCAN's do, so it probably exaggerates differences between layers. The slab's free faces can set its gap. The melt's height is fixed by an assumed volume for each oxide, which the added thickness mostly repeats.", "note": "This is one small glass. Its step scatters from glass to glass by 0.6 to 1.2 V, depending on the layer, so only the mean of many is a prediction. A state's shares are as our DFT code divides it among the atoms, and another division would give other shares.", "caution": "Some of these results are doubtful; see the notes after them.", "zero_of_the_shifts": "The blank only adds HfO₂ to HfO₂, which should shift nothing, yet its vacuum step lies 0.26 ± 0.05 V from that of the stack with no layer, for an unknown cause. So the zero of these shifts is unsure by about that much, and those from the blank were mostly more negative than the measured ones.", "threshold_shift_of_all_cells_V": {"mean": -0.425, "standard_error": 0.08, "cells": 123, "mean_from_the_stack_with_no_layer": -0.168}, "r2SCAN": {"vacuum_step_hafnia_less_silica_eV": -0.311, "slab_gap_eV": 3.085, "highest_filled_state_shares": {"Si": 0.01, "O": 0.94, "Hf": 0.03, "Pm": 0.02, "Sn": 0.0}, "lowest_empty_state_shares": {"Si": 0.11, "O": 0.57, "Hf": 0.0, "Pm": 0.03, "Sn": 0.28}, "threshold_shift_V": -1.711, "largest_force_left_eV_per_angstrom": 0.653, "dopants": {"Pm": {"effective_coordination_number": 5.73, "oxygen_bond_angstrom": 2.379, "share_of_its_oxygens_on_Si": 0.48, "share_of_its_oxygens_on_Hf": 0.56}, "Sn": {"effective_coordination_number": 5.0, "oxygen_bond_angstrom": 2.035, "share_of_its_oxygens_on_Si": 0.4, "share_of_its_oxygens_on_Hf": 0.5}}, "Si_O_Si_bridges": 41, "oxygens_on_one_Si": 14, "O_O_bonds": 0}, "structure_from_the_learned_potentials": {"cell_angstrom": [10.5, 10.5, 30.0], "elements": "Si O Si O Si O Si Si O O O Si O Si O O O Si O O O O Si O Si O O O O Si O O O O O O Si Si Si Si Si O O O O O Si O O O O O O O O O Si O O O Si Si O O O Si O Si O O Si Si O O Hf Hf O O Hf O Hf O O O O Hf Hf O Hf O Hf O O Hf O O O O O Hf O Hf O O O O Hf O O O O Hf O O Hf O O Hf Hf O O Hf O Hf Hf O Hf O O O Hf O O O Hf O O O O O O Hf Hf O O Pm O O Sn O Pm Pm O O O O Sn Pm O O Pm O O Pm O", "tags": "010100001111110111111101100110010010111010000111100000100001010011010010121221122121122112221112211121211111221211112211122212121221221222121222111111111111111111111", "positions_angstrom": [[3.743, 9.258, 7.589], [1.762, 3.247, 12.175], [0.996, 9.025, 6.748], [1.439, 7.266, 14.501], [5.669, 6.847, 7.756], [3.729, 0.395, 7.803], [1.188, 6.043, 6.428], [9.689, 3.949, 6.197], [7.649, 6.162, 11.429], [2.812, 8.624, 12.665], [7.081, 2.259, 13.328], [8.734, 1.059, 9.672], [1.62, 7.137, 10.226], [1.97, 5.598, 10.65], [6.398, 7.084, 9.181], [7.238, 6.947, 13.833], [2.24, 0.02, 15.789], [6.743, 1.306, 14.716], [0.555, 4.81, 10.237], [9.189, 10.162, 10.446], [3.65, 2.761, 14.007], [1.011, 8.628, 17.19], [3.985, 4.706, 6.55], [9.633, 2.846, 13.324], [2.385, 9.579, 17.082], [5.349, 4.508, 5.624], [6.988, 3.467, 7.458], [8.62, 2.124, 10.931], [3.954, 6.686, 14.091], [10.188, 5.199, 8.863], [9.614, 4.097, 7.824], [0.459, 9.944, 12.776], [8.946, 6.193, 9.147], [3.477, 3.138, 6.788], [2.061, 5.884, 12.312], [4.702, 2.614, 8.87], [3.152, 2.456, 12.509], [8.414, 6.762, 12.752], [4.664, 3.801, 10.06], [4.295, 1.884, 7.486], [8.513, 1.974, 12.58], [2.595, 9.152, 6.44], [4.532, 5.652, 7.8], [8.241, 4.316, 5.492], [0.747, 9.041, 8.359], [3.336, 4.871, 10.093], [2.56, 7.148, 13.379], [6.138, 4.634, 9.996], [9.638, 5.767, 13.113], [8.18, 1.117, 6.454], [0.695, 7.567, 6.081], [9.844, 1.242, 8.463], [0.072, 10.287, 6.26], [0.232, 5.026, 5.611], [1.633, 9.788, 10.614], [2.716, 5.594, 6.025], [6.854, 4.629, 6.306], [5.634, 1.477, 6.673], [7.288, 1.22, 8.864], [5.886, 0.014, 14.355], [9.772, 1.103, 6.812], [9.477, 9.747, 12.009], [5.046, 8.304, 7.253], [3.22, 8.6, 8.982], [4.355, 2.964, 11.452], [7.307, 5.923, 9.9], [6.85, 6.189, 6.816], [1.738, 8.592, 9.558], [0.929, 5.877, 8.04], [10.278, 2.436, 6.013], [1.999, 9.959, 12.171], [7.044, 1.832, 7.368], [7.224, 5.001, 16.07], [3.058, 3.085, 22.495], [5.674, 1.366, 19.254], [1.809, 6.577, 24.082], [5.912, 4.832, 24.506], [1.694, 4.797, 20.6], [3.082, 10.098, 20.337], [0.662, 4.828, 24.508], [1.81, 3.079, 24.082], [4.273, 3.008, 18.902], [8.307, 3.079, 22.496], [6.896, 1.408, 20.828], [9.811, 10.028, 18.924], [9.721, 8.327, 22.978], [7.059, 3.08, 24.082], [9.211, 6.916, 18.795], [2.801, 3.067, 20.353], [0.665, 8.328, 24.502], [4.472, 8.331, 22.977], [5.586, 10.081, 22.692], [4.203, 4.822, 20.838], [5.481, 4.725, 19.247], [2.18, 0.031, 18.433], [0.664, 1.33, 24.505], [8.306, 6.582, 22.495], [9.461, 1.324, 20.79], [1.198, 4.222, 15.104], [5.371, 8.132, 18.614], [3.105, 4.833, 24.454], [7.958, 6.673, 20.405], [0.335, 6.576, 22.692], [3.777, 4.533, 16.311], [1.745, 8.444, 20.318], [1.362, 6.443, 18.748], [8.172, 10.161, 20.271], [9.4, 8.306, 20.86], [0.337, 3.08, 22.692], [3.056, 10.079, 22.494], [3.632, 8.513, 17.086], [9.722, 4.828, 22.979], [4.189, 6.415, 18.819], [6.808, 3.14, 18.751], [0.311, 1.352, 18.972], [1.506, 3.198, 18.615], [8.356, 1.333, 24.453], [1.808, 10.078, 24.079], [8.152, 6.542, 16.959], [9.46, 2.976, 18.938], [1.722, 1.32, 20.493], [9.722, 1.33, 22.978], [5.914, 1.33, 24.507], [7.058, 6.58, 24.081], [8.081, 3.082, 20.448], [3.106, 8.33, 24.452], [2.817, 6.562, 20.368], [3.106, 1.331, 24.447], [6.782, 6.235, 18.684], [8.353, 4.831, 24.45], [4.472, 4.831, 22.978], [9.42, 4.898, 20.718], [8.357, 8.33, 24.454], [8.306, 10.081, 22.496], [0.157, 4.753, 19.061], [5.586, 3.08, 22.693], [3.057, 6.58, 22.495], [5.915, 8.332, 24.505], [7.252, 0.31, 18.605], [0.333, 10.079, 22.692], [6.899, 8.423, 20.074], [4.474, 1.33, 22.976], [7.06, 10.08, 24.083], [5.585, 6.582, 22.691], [6.083, 2.401, 15.722], [2.434, 2.512, 16.137], [4.234, 1.327, 20.849], [9.02, 8.246, 12.315], [0.48, 4.33, 13.289], [8.988, 8.037, 16.017], [10.037, 9.955, 15.566], [2.226, 6.246, 16.396], [8.179, 0.962, 15.433], [8.666, 0.351, 12.87], [4.165, 8.252, 20.794], [2.817, 0.828, 12.391], [0.203, 8.234, 19.081], [5.371, 4.426, 14.708], [9.728, 5.043, 17.24], [4.694, 10.066, 19.006], [5.663, 8.374, 14.789], [6.87, 4.809, 20.732], [6.371, 7.941, 16.913], [8.428, 2.986, 16.725], [0.077, 1.473, 16.944]]}, "structure_after_r2SCAN": {"cell_angstrom": [10.5, 10.5, 30.0], "elements": "Si O Si O Si O Si Si O O O Si O Si O O O Si O O O O Si O Si O O O O Si O O O O O O Si Si Si Si Si O O O O O Si O O O O O O O O O Si O O O Si Si O O O Si O Si O O Si Si O O Hf Hf O O Hf O Hf O O O O Hf Hf O Hf O Hf O O Hf O O O O O Hf O Hf O O O O Hf O O O O Hf O O Hf O O Hf Hf O O Hf O Hf Hf O Hf O O O Hf O O O Hf O O O O O O Hf Hf O O Pm O O Sn O Pm Pm O O O O Sn Pm O O Pm O O Pm O", "tags": "010100001111110111111101100110010010111010000111100000100001010011010010121221122121122112221112211121211111221211112211122212121221221222121222111111111111111111111", "positions_angstrom": [[3.743, 9.258, 7.589], [1.67, 3.181, 12.153], [0.996, 9.025, 6.748], [1.508, 7.202, 14.186], [5.669, 6.847, 7.756], [3.729, 0.395, 7.803], [1.188, 6.043, 6.428], [9.689, 3.949, 6.197], [7.621, 6.225, 11.441], [2.94, 8.614, 12.482], [7.062, 2.286, 13.137], [8.738, 1.094, 9.663], [1.585, 7.123, 10.171], [1.972, 5.568, 10.516], [6.398, 7.084, 9.181], [7.402, 7.011, 13.889], [2.11, 0.202, 15.039], [6.607, 1.244, 14.444], [0.56, 4.761, 10.186], [9.157, 10.185, 10.4], [3.589, 2.749, 13.936], [1.144, 8.69, 16.515], [3.985, 4.706, 6.55], [9.57, 2.996, 13.387], [2.411, 9.707, 16.276], [5.349, 4.508, 5.624], [6.988, 3.467, 7.458], [8.709, 2.189, 10.89], [4.049, 6.588, 13.766], [10.188, 5.199, 8.863], [9.614, 4.097, 7.824], [0.519, 9.909, 12.716], [8.946, 6.193, 9.147], [3.477, 3.138, 6.788], [2.15, 5.802, 12.14], [4.702, 2.614, 8.87], [3.101, 2.454, 12.445], [8.49, 6.814, 12.717], [4.664, 3.819, 10.03], [4.295, 1.884, 7.486], [8.565, 2.058, 12.537], [2.595, 9.152, 6.44], [4.532, 5.652, 7.8], [8.241, 4.316, 5.492], [0.747, 9.041, 8.359], [3.32, 4.845, 9.936], [2.645, 7.098, 13.108], [6.144, 4.646, 9.995], [9.725, 5.805, 12.957], [8.18, 1.117, 6.454], [0.695, 7.567, 6.081], [9.844, 1.242, 8.463], [0.072, 10.287, 6.26], [0.232, 5.026, 5.611], [1.604, 9.802, 10.575], [2.716, 5.594, 6.025], [6.854, 4.629, 6.306], [5.634, 1.477, 6.673], [7.288, 1.22, 8.864], [5.801, 0.009, 13.892], [9.772, 1.103, 6.812], [9.54, 9.779, 11.935], [5.046, 8.304, 7.253], [3.22, 8.6, 8.982], [4.321, 3.059, 11.448], [7.312, 5.937, 9.911], [6.85, 6.189, 6.816], [1.734, 8.591, 9.552], [0.929, 5.877, 8.04], [10.278, 2.436, 6.013], [2.06, 9.964, 12.123], [7.044, 1.832, 7.368], [7.198, 4.893, 15.39], [3.004, 3.12, 21.706], [5.595, 1.359, 18.454], [1.756, 6.612, 23.293], [5.859, 4.867, 23.717], [1.614, 4.873, 19.851], [2.977, 10.161, 19.577], [0.609, 4.863, 23.719], [1.756, 3.115, 23.293], [4.035, 2.836, 17.979], [8.254, 3.114, 21.707], [6.854, 1.421, 20.0], [9.747, 10.091, 18.047], [9.667, 8.362, 22.189], [7.006, 3.115, 23.293], [9.178, 6.8, 18.1], [2.737, 3.135, 19.587], [0.611, 8.363, 23.713], [4.418, 8.367, 22.188], [5.533, 10.116, 21.903], [4.134, 4.814, 19.86], [5.257, 4.742, 18.087], [2.219, 0.232, 17.59], [0.611, 1.365, 23.716], [8.253, 6.618, 21.706], [9.408, 1.3, 20.02], [1.539, 4.38, 15.004], [5.45, 8.283, 18.023], [3.052, 4.868, 23.665], [7.854, 6.562, 19.645], [0.282, 6.611, 21.903], [4.318, 4.844, 16.262], [1.673, 8.515, 19.433], [1.296, 6.465, 17.969], [8.129, 10.15, 19.521], [9.388, 8.386, 20.044], [0.284, 3.115, 21.902], [3.002, 10.114, 21.705], [3.7, 8.709, 16.059], [9.668, 4.863, 22.19], [4.078, 6.703, 18.055], [6.662, 3.133, 17.953], [0.198, 1.427, 18.328], [1.393, 3.246, 17.934], [8.303, 1.368, 23.664], [1.754, 10.113, 23.29], [8.081, 6.591, 16.162], [9.328, 3.019, 18.224], [1.652, 1.351, 19.766], [9.668, 1.365, 22.189], [5.86, 1.365, 23.718], [7.004, 6.616, 23.292], [7.904, 3.168, 19.69], [3.053, 8.365, 23.663], [2.74, 6.635, 19.613], [3.052, 1.367, 23.658], [6.701, 6.222, 17.869], [8.3, 4.866, 23.661], [4.418, 4.866, 22.19], [9.351, 4.919, 19.981], [8.303, 8.366, 23.665], [8.252, 10.116, 21.707], [0.023, 4.819, 18.28], [5.532, 3.115, 21.904], [3.003, 6.615, 21.706], [5.861, 8.368, 23.716], [7.022, 0.028, 17.91], [0.28, 10.114, 21.903], [6.853, 8.358, 19.482], [4.42, 1.365, 22.187], [7.006, 10.115, 23.294], [5.532, 6.617, 21.902], [5.891, 2.298, 15.439], [2.436, 2.433, 15.993], [4.195, 1.374, 20.068], [9.035, 8.294, 12.225], [0.557, 4.391, 13.325], [9.186, 8.163, 15.752], [9.966, 10.155, 15.213], [2.548, 6.432, 16.018], [8.022, 0.903, 15.177], [8.85, 0.45, 12.825], [4.096, 8.326, 20.071], [2.883, 0.835, 12.208], [0.073, 8.25, 18.228], [5.362, 4.307, 14.337], [9.607, 5.017, 16.47], [4.531, 10.082, 18.239], [5.48, 8.419, 14.356], [6.777, 4.827, 19.903], [6.401, 8.049, 16.281], [8.382, 3.062, 16.09], [0.074, 1.64, 16.287]]}, "notes_on_the_results": {"known_limit": "Where our DFT code holds a lanthanide's 4f shell in the core, it uses pslibrary's PAW files with an added f projector. That projector was set by agreement with VASP, so a repeat in VASP isn't wholly independent. "}, "run_times": ["melt and quench of 2 cells with the learned potential PET-MAD, 64 runs (165 atoms): 2,199 to 6,314 s each on 4 vCPUs (AMD EPYC, Intel Xeon).", "r²SCAN relaxation in our DFT code, 126 runs (165 atoms): 157 to 1,215 s each on 16 vCPUs (AMD EPYC, Intel Xeon).", "HSE06 single point in our DFT code, 4 runs (165 atoms): 413 to 1,012 s each on 16 vCPUs (AMD EPYC, Intel Xeon)."]}